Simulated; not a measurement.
{"formula": "KAsBr3", "space_group": "C2/m", "property": "relaxed structure and formation energy", "method": {"name": "r²SCAN+rVV10", "program": "dft"}, "notes": ["The hull is built from a list of measured and predicted phases of these elements, in the same method. Most of those were relaxed by a learned potential and then loosely by DFT, which in a few left the potential's cell as it was.", "A label such as Br1 counts that element's sites, in the structure's order.", "The formation energy is relative to bcc K, grey As and solid Br₂.", "Our list of phases has no other structure of this formula, so none was compared.", "The gap of a halide in r²SCAN+rVV10 is typically 25 to 35% too narrow, by our tests."], "values": {"formation_energy_eV_per_atom": -0.98, "energy_above_hull_meV_per_atom": 83, "cohesive_energy_eV_per_atom": 2.67, "band_gap_eV": 2.61, "gap_is_direct": false, "least_direct_gap_eV": 2.64, "density_g_per_cm3": 3.11, "volume_Å3_per_atom": 37.72, "magnetic_order": "none", "dimensions_of_bonding": 3, "is_polar": false, "nearest_neighbours_Å": {"As–Br": 2.37, "K–Br": 3.18}, "neighbours": {"K": "6 Br (2 at 3.18, 2 at 3.19 and 2 at 3.37 Å)", "As": "2 Br at 2.37 Å and 1 As at 2.48 Å", "Br1": "4 K (2 at 3.18 and 2 at 3.19 Å)", "Br2": "1 As at 2.37 Å and 1 K at 3.37 Å"}, "lowest_mixture_of_other_formulas": [{"formula": "K3As2Br9", "space_group": "P6_3/m", "share_of_atoms": 0.933, "formation_energy_eV_per_atom": -1.139, "structure_is_by_analogy": true}, {"formula": "As", "share_of_atoms": 0.067}], "energy_above_that_mixture_meV_per_atom": 83}, "structure": {"cell": {"a": 8.419, "b": 8.755, "c": 10.254, "beta": 93.58}, "sites": [["K", "4g", 0, 0.2443, 0], ["As", "4i", 0.4295, 0, 0.6028], ["Br", "4i", 0.2505, 0, 0.9065], ["Br", "8j", 0.0858, 0.292, 0.6856]], "relaxed_in": "r²SCAN+rVV10", "before_relaxation": {"source": "a calculated one from the Alexandria database", "space_group": "P-1", "cell": {"a": 6.25, "b": 6.295, "c": 10.663, "alpha": 90.58, "beta": 90.65, "gamma": 90.43}, "sites": [["K", "2i", 0.2495, 0.2503, 0.4949], ["As", "2i", 0.4331, 0.5644, 0.1054], ["Br", "2i", 0.21, 0.3799, 0.817], ["Br", "2i", 0.2493, 0.7486, 0.4115], ["Br", "2i", 0.3687, 0.2082, 0.1729]]}}, "notes_on_the_results": {"notes": ["DFT reaches this structure both by itself and after a learned potential has taken the relaxation's first steps. No distortion of lower symmetry was looked for, except any that an order of spins or orbitals brings, so the crystal may be unstable against one.", "The crystal's relaxation began in space group P-1 with 10 atoms in the primitive cell, and ended within 0.03 Å of the higher symmetry of space group C2/m.", "No moments survive from a start with parallel spins.", "The band gap is indirect, from the zone-boundary point k = (0, 1, 0) to the zone-boundary point k = (0, 1, 0.5). The least direct gap lies at the zone-boundary point k = (0, 1, 0). Here k is in the reciprocal axes of the conventional cell."], "on_the_method": {"known_error": "On compounds with a large volume per atom in our tests, it missed measured formation enthalpies by 0.06 eV per atom and volumes by 1.7% on average. Its competing phases and elements may have used any of our builds. Put on one zero, their energies agreed within 0.13 meV per atom in nine of ten, but about one magnetic run in fifty ended in another state."}}, "run_times": {"relaxation_and_ground_state": ["The learned potential PET-MAD, first guess at the structure, which DFT may not use (10 atoms): 15 s on 4 vCPUs (AMD EPYC).", "r²SCAN+rVV10 single point (10 atoms, 24 k-points, spin-polarised): 27 s on 4 vCPUs (Intel Xeon).", "r²SCAN+rVV10 single point (10 atoms, 24 k-points, spin-polarised): 8 s on 16 vCPUs (Intel Xeon).", "r²SCAN+rVV10 relaxation, 4 runs (10 atoms): from 5 s (16 k-points, 2 steps) to 22 s (24 k-points, 10 steps) on 16 vCPUs (Intel Xeon), summing to 45 s.", "r²SCAN+rVV10 single point with band energies, 3 runs (10 atoms, 32 k-points): from 8 s (bands at 30 k-points) to 11 s (bands at 46 k-points) on 16 vCPUs (Intel Xeon), summing to 29 s.", "Together these used 25 vCPU-minutes."]}}